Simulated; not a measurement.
{"formula": "La6BiAs3P2", "space_group": "C2/m", "property": "band gap", "method": {"name": "HSE06, without phonons or spin–orbit coupling, but for the values that name the coupling", "program": "dft", "known_error": "In our tests HSE06 closed several narrow gaps, of up to 0.3 eV, and an optical one of 0.75 eV. A zero can also be false where the real crystal has a lower symmetry."}, "values": {"band_gap_eV": 0.0, "band_gap_with_spin_orbit_eV": 0.0}, "structure": {"cell": {"a": 19.126, "b": 4.384, "c": 8.804, "beta": 103.16}, "sites": [["La", "4i", 0.1689, 0, 0.5803], ["La", "4i", 0.1726, 0, 0.0913], ["La", "4i", 0.4976, 0, 0.7347], ["Bi", "2a", 0, 0, 0], ["As", "2c", 0, 0, 0.5], ["As", "4i", 0.3347, 0, 0.1688], ["P", "4i", 0.3318, 0, 0.6639]], "relaxed_in": "r²SCAN+rVV10", "starting_structure": "a calculated one from the Alexandria database"}, "ground_state": {"method": "r²SCAN+rVV10", "program": "dft", "energy_above_hull_meV_per_atom": 34, "band_gap_eV": 0.0, "band_gap_with_spin_orbit_eV": 0.0, "magnetic_order": "none"}, "notes_on_the_results": {"notes": ["The valence and conduction bands overlap, by at least 0.30 eV.", "When HSE06 is made self-consistent with spin–orbit coupling, any gap is still under 0.05 eV.", "The remaining notes are on the crystal's structure and ground state.", "Spin–orbit coupling takes the ground state's density of states at the Fermi level from 0.05 to 0.08 per eV per atom."]}, "run_times": {"this_property": ["HSE06 single point with band energies (12 atoms, 36 k-points, bands at 2 k-points): 34 s on 16 vCPUs (AMD EPYC).", "HSE06+SOC single point (12 atoms, 36 k-points): 3.1 min on 16 vCPUs (AMD EPYC).", "Together these used 59 vCPU-minutes."]}}